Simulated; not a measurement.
{"material": "amorphous SiO₂/largely crystalline HfO₂ with an oxide layer of 50% Li and 50% Ta", "family": "dipole layers between amorphous silica and largely crystalline hafnia", "design": {"dopant": "Li", "codopant": "Ta", "share": 50}, "added_cations_1e14_per_cm2": {"Li": 3.63, "Ta": 3.63}, "method": "Learned potentials made this structure. NEP89 quenched the two films, and PET-MAD relaxed them, and then, with every mass set to 25 u, melted the middle of the stack at 5000 K, held it at 3200 K for 4.5 ps, cooled it to 1400 K in 9 ps and then to 100 K, and relaxed it. r²SCAN at 500 eV (PAW, Γ point, dipole correction) then relaxed it for up to 12 steps, towards 0.12 eV/Å. Atoms tagged 0 stayed where the potentials put them, and those tagged 2 moved as one body. The undoped stacks' and crystalline oxides' values were calculated beforehand in the DFT code, with the same PAW files. A threshold shift is the vacuum step of a blank, which is the same stack with a layer of HfO₂, less this stack's.", "check_against_measurements": "This method missed its check: for six elements, differences between mean shifts were 0.32 V off, where 0.25 was allowed and predicting no change gives 0.44. That supports a large change's direction, and not its size. The other quantities are unchecked. No measured shift was compared for Li.", "limits": "There is no silicon channel, gate metal or fixed charge, and the layer was put at the interface by hand. The potentials have no explicit long-range electrostatics. PET-MAD's energies favour large dipoles more than r²SCAN's do, so it probably exaggerates differences between layers. The slab's free faces can set its gap. The melt's height is fixed by an assumed volume for each oxide, which the added thickness mostly repeats.", "note": "This is one small glass. Its step scatters from glass to glass by 0.6 to 1.2 V, depending on the layer, so only the mean of many is a prediction. A state's shares are as the DFT code divides it among the atoms, and another division would give other shares.", "zero_of_the_shifts": "The blank only adds HfO₂ to HfO₂, which should shift nothing, yet its vacuum step lies 0.26 ± 0.05 V from that of the stack with no layer, for an unknown cause. So the zero of these shifts is unsure by about that much, and those from the blank were mostly more negative than the measured ones.", "threshold_shift_of_all_cells_V": {"mean": -0.584, "standard_error": 0.069, "cells": 128, "mean_from_the_stack_with_no_layer": -0.319}, "r2SCAN": {"vacuum_step_hafnia_less_silica_eV": -1.682, "slab_gap_eV": 1.922, "highest_filled_state_shares": {"O": 0.93, "Si": 0.04, "Hf": 0.0, "Ta": 0.0, "Li": 0.03}, "lowest_empty_state_shares": {"O": 0.35, "Si": 0.01, "Hf": 0.09, "Ta": 0.54, "Li": 0.0}, "threshold_shift_V": 0.713, "largest_force_left_eV_per_angstrom": 0.307, "dopants": {"Li": {"effective_coordination_number": 3.02, "oxygen_bond_angstrom": 1.891, "share_of_its_oxygens_on_Si": 0.17, "share_of_its_oxygens_on_Hf": 0.83}, "Ta": {"effective_coordination_number": 4.92, "oxygen_bond_angstrom": 1.926, "share_of_its_oxygens_on_Si": 0.39, "share_of_its_oxygens_on_Hf": 0.44}}, "Si_O_Si_bridges": 41, "oxygens_on_one_Si": 14, "O_O_bonds": 0}, "structure_from_the_learned_potentials": {"cell_angstrom": [10.5, 10.5, 29.0], "elements": "O O O Si O O Si O O Si Si Si O O Si Si O Si O Si O Si Si Si O O Si O Si O O O Si Si O O Si O O Si O O Si O O O O O O O O O O Si O Si Si O O Si O O O O O O O O Si O O O O Hf Hf O O O O O O O O Hf Hf O O Hf O O O Hf O O O O Hf Hf O O O O Hf O Hf O O O Hf O Hf Hf O O O O O Hf Hf Hf O O O Hf Hf O O Hf O Hf O O O Hf O Hf O O O O Hf O Hf O O Ta Ta O Li O Li Li O O O Li O Ta O O O Ta O O", "tags": "01101111001111000100001000001101110101111011110100001100111001111000101021211221222121121211111111222211122221221211122112212211122222112112221111111111111111111111", "positions_angstrom": [[9.99, 1.163, 5.558], [7.052, 1.101, 11.085], [3.922, 9.249, 13.712], [6.334, 0.602, 7.348], [10.331, 8.355, 9.518], [9.667, 6.035, 14.079], [9.074, 6.234, 12.598], [0.337, 9.76, 11.722], [8.33, 4.993, 8.051], [7.31, 4.896, 9.315], [0.149, 1.585, 9.416], [3.686, 8.121, 12.59], [8.259, 9.292, 10.841], [0.152, 2.79, 10.492], [10.016, 8.405, 7.939], [2.273, 7.023, 7.168], [2.165, 5.665, 6.27], [6.254, 6.516, 11.664], [5.89, 4.426, 8.634], [10.462, 2.546, 6.347], [2.137, 4.033, 8.34], [7.879, 7.685, 6.125], [4.349, 4.17, 11.724], [8.198, 4.75, 6.434], [9.816, 9.944, 7.438], [5.176, 10.099, 6.796], [4.969, 8.501, 7.018], [7.59, 0.715, 6.33], [6.706, 2.65, 11.257], [6.979, 6.219, 10.211], [8.616, 7.689, 7.562], [5.103, 2.835, 11.18], [0.291, 4.059, 11.46], [9.788, 8.741, 10.987], [2.608, 6.528, 8.693], [7.59, 3.607, 10.297], [9.007, 10.452, 6.113], [0.927, 3.512, 12.861], [3.619, 4.855, 10.462], [7.859, 0.164, 10.048], [2.413, 0.95, 12.179], [3.49, 7.952, 6.574], [7.501, 7.58, 16.428], [9.868, 7.446, 11.92], [9.282, 0.811, 9.718], [4.859, 9.55, 16.139], [8.546, 9.016, 5.361], [9.404, 4.852, 11.806], [6.987, 0.029, 8.713], [0.841, 7.789, 7.218], [8.214, 6.169, 5.591], [1.482, 3.083, 5.987], [3.024, 6.806, 13.306], [3.582, 9.871, 15.195], [6.249, 7.796, 6.28], [5.566, 3.624, 7.236], [2.347, 5.132, 9.514], [7.107, 7.959, 17.992], [1.426, 0.562, 9.78], [2.477, 4.132, 6.755], [10.492, 2.224, 7.93], [7.091, 2.988, 12.822], [5.076, 7.676, 11.762], [2.812, 8.941, 11.352], [3.469, 3.875, 13.045], [5.664, 2.043, 7.548], [4.088, 3.887, 6.607], [4.992, 8.235, 8.607], [1.797, 10.304, 11.219], [6.736, 4.058, 6.187], [1.127, 5.158, 10.579], [9.41, 3.754, 6.004], [3.54, 0.539, 21.625], [0.777, 2.145, 18.155], [2.127, 5.796, 22.11], [2.279, 5.878, 19.958], [10.214, 8.196, 18.753], [8.748, 2.297, 23.589], [8.75, 9.293, 23.591], [8.552, 3.884, 15.157], [1.012, 0.546, 21.824], [6.263, 4.047, 21.825], [0.69, 9.297, 23.636], [5.699, 5.203, 17.365], [10.044, 0.545, 23.217], [9.976, 2.559, 19.553], [10.449, 0.224, 18.701], [2.128, 9.296, 22.11], [5.521, 5.179, 12.186], [8.749, 5.797, 23.592], [4.733, 3.625, 18.123], [8.638, 4.171, 19.372], [2.224, 0.679, 17.73], [2.153, 7.39, 17.95], [7.482, 4.453, 17.781], [0.599, 0.939, 14.256], [3.408, 0.492, 19.438], [5.914, 9.856, 17.72], [8.791, 7.54, 21.632], [3.498, 9.294, 23.583], [8.792, 0.541, 21.634], [0.69, 2.297, 23.638], [1.137, 9.258, 17.71], [7.727, 0.429, 17.745], [2.773, 5.149, 14.557], [6.264, 0.548, 21.824], [3.538, 4.043, 21.627], [1.01, 4.046, 21.822], [4.791, 7.546, 23.212], [7.58, 5.829, 20.048], [7.38, 9.297, 22.117], [2.126, 2.297, 22.109], [7.795, 9.404, 20.019], [5.938, 2.296, 23.638], [2.18, 3.682, 17.876], [4.779, 1.043, 18.002], [2.322, 2.1, 19.948], [4.791, 0.545, 23.21], [10.044, 4.045, 23.216], [3.85, 2.685, 16.671], [4.745, 9.232, 19.209], [1.013, 7.545, 21.824], [6.265, 7.547, 21.826], [1.278, 5.469, 18.174], [4.791, 4.046, 23.211], [5.938, 5.796, 23.639], [8.96, 6.785, 16.619], [8.513, 7.553, 19.467], [7.618, 9.073, 15.835], [7.378, 2.297, 22.116], [3.496, 2.294, 23.58], [3.498, 5.797, 23.581], [0.691, 5.795, 23.636], [10.044, 7.545, 23.216], [3.396, 1.014, 14.976], [3.569, 7.511, 19.47], [3.54, 7.542, 21.625], [1.128, 5.671, 15.861], [2.242, 9.29, 19.838], [8.789, 4.044, 21.634], [7.379, 5.797, 22.118], [5.938, 9.298, 23.638], [8.735, 0.77, 19.602], [10.176, 4.228, 17.411], [9.94, 1.677, 16.641], [7.25, 2.698, 14.63], [1.926, 1.982, 13.754], [6.46, 6.498, 15.903], [0.806, 9.571, 14.643], [4.118, 4.896, 15.91], [3.846, 7.92, 9.81], [0.673, 7.273, 20.04], [10.239, 9.408, 16.202], [7.972, 0.998, 14.732], [10.128, 5.719, 19.398], [3.516, 3.831, 19.675], [2.244, 9.218, 15.809], [9.724, 5.278, 15.838], [2.261, 3.218, 15.255], [5.692, 2.756, 15.591], [7.515, 6.682, 12.673], [8.905, 0.202, 16.227], [7.543, 2.356, 19.989], [4.902, 6.372, 18.7]]}, "structure_after_r2SCAN": {"cell_angstrom": [10.5, 10.5, 29.0], "elements": "O O O Si O O Si O O Si Si Si O O Si Si O Si O Si O Si Si Si O O Si O Si O O O Si Si O O Si O O Si O O Si O O O O O O O O O O Si O Si Si O O Si O O O O O O O O Si O O O O Hf Hf O O O O O O O O Hf Hf O O Hf O O O Hf O O O O Hf Hf O O O O Hf O Hf O O O Hf O Hf Hf O O O O O Hf Hf Hf O O O Hf Hf O O Hf O Hf O O O Hf O Hf O O O O Hf O Hf O O Ta Ta O Li O Li Li O O O Li O Ta O O O Ta O O", "tags": "01101111001111000100001000001101110101111011110100001100111001111000101021211221222121121211111111222211122221221211122112212211122222112112221111111111111111111111", "positions_angstrom": [[9.99, 1.163, 5.558], [7.024, 1.12, 11.069], [4.242, 9.463, 13.524], [6.334, 0.602, 7.348], [10.36, 8.402, 9.509], [9.678, 6.36, 14.151], [9.103, 6.368, 12.651], [0.389, 9.836, 11.698], [8.33, 4.993, 8.051], [7.31, 4.896, 9.315], [0.125, 1.655, 9.432], [3.833, 8.327, 12.466], [8.291, 9.33, 10.845], [0.098, 2.857, 10.518], [10.016, 8.405, 7.939], [2.273, 7.023, 7.168], [2.165, 5.665, 6.27], [6.298, 6.598, 11.606], [5.89, 4.426, 8.634], [10.462, 2.546, 6.347], [2.137, 4.033, 8.34], [7.879, 7.685, 6.125], [4.38, 4.249, 11.668], [8.198, 4.75, 6.434], [9.816, 9.944, 7.438], [5.176, 10.099, 6.796], [4.969, 8.501, 7.018], [7.59, 0.715, 6.33], [6.715, 2.681, 11.17], [7.029, 6.23, 10.185], [8.616, 7.689, 7.562], [5.118, 2.911, 11.117], [0.268, 4.141, 11.466], [9.831, 8.809, 10.977], [2.608, 6.528, 8.693], [7.648, 3.576, 10.203], [9.007, 10.452, 6.113], [0.963, 3.622, 12.848], [3.617, 4.901, 10.419], [7.858, 0.185, 10.046], [2.384, 1.098, 12.159], [3.49, 7.952, 6.574], [8.02, 8.138, 16.14], [9.92, 7.512, 11.892], [9.274, 0.855, 9.729], [5.389, 10.158, 15.799], [8.546, 9.016, 5.361], [9.423, 4.947, 11.912], [6.987, 0.029, 8.713], [0.841, 7.789, 7.218], [8.214, 6.169, 5.591], [1.482, 3.083, 5.987], [3.109, 7.065, 13.204], [4.032, 10.283, 14.923], [6.249, 7.796, 6.28], [5.566, 3.624, 7.236], [2.331, 5.142, 9.5], [7.509, 8.565, 17.659], [1.432, 0.673, 9.756], [2.477, 4.132, 6.755], [10.492, 2.224, 7.93], [7.139, 3.199, 12.645], [5.157, 7.789, 11.62], [2.89, 9.124, 11.287], [3.47, 3.982, 12.974], [5.664, 2.043, 7.548], [4.088, 3.887, 6.607], [4.992, 8.235, 8.607], [1.825, 10.436, 11.182], [6.736, 4.058, 6.187], [1.104, 5.206, 10.551], [9.41, 3.754, 6.004], [4.066, 1.119, 21.271], [1.304, 2.759, 17.95], [2.654, 6.376, 21.756], [2.802, 6.459, 19.635], [10.74, 8.823, 18.596], [9.274, 2.877, 23.235], [9.276, 9.873, 23.236], [8.779, 4.161, 14.957], [1.538, 1.126, 21.47], [6.79, 4.627, 21.471], [1.216, 9.877, 23.282], [6.083, 5.718, 16.91], [10.57, 1.125, 22.863], [10.516, 3.092, 19.398], [11.135, 0.831, 18.551], [2.654, 9.876, 21.756], [5.504, 5.3, 12.141], [9.275, 6.377, 23.238], [5.261, 4.167, 17.823], [9.178, 4.686, 19.085], [2.881, 1.422, 17.384], [2.627, 7.933, 17.648], [8.129, 5.136, 17.251], [0.727, 1.137, 14.316], [3.99, 1.054, 19.15], [6.483, 10.427, 17.382], [9.318, 8.12, 21.278], [4.024, 9.874, 23.229], [9.318, 1.121, 21.28], [1.216, 2.877, 23.284], [1.654, 9.818, 17.537], [8.328, 0.905, 17.342], [2.881, 5.43, 14.46], [6.79, 1.128, 21.47], [4.065, 4.623, 21.272], [1.537, 4.626, 21.468], [5.318, 8.126, 22.857], [8.07, 6.357, 19.669], [7.906, 9.877, 21.763], [2.652, 2.877, 21.755], [8.296, 9.973, 19.661], [6.464, 2.876, 23.284], [2.69, 4.326, 17.69], [5.386, 1.615, 17.79], [2.868, 2.668, 19.634], [5.317, 1.125, 22.856], [10.57, 4.625, 22.862], [4.242, 3.052, 16.562], [5.263, 9.777, 18.856], [1.539, 8.125, 21.47], [6.791, 8.127, 21.472], [1.715, 6.05, 17.852], [5.318, 4.626, 22.857], [6.464, 6.375, 23.285], [9.42, 7.356, 16.641], [8.998, 8.098, 19.076], [8.217, 9.561, 15.445], [7.904, 2.877, 21.762], [4.023, 2.874, 23.226], [4.025, 6.377, 23.227], [1.218, 6.375, 23.282], [10.57, 8.125, 22.862], [3.729, 1.366, 14.58], [4.08, 8.068, 19.109], [4.067, 8.121, 21.271], [1.294, 6.01, 15.698], [2.799, 9.866, 19.489], [9.315, 4.624, 21.28], [7.905, 6.377, 21.764], [6.464, 9.878, 23.284], [9.286, 1.31, 19.218], [10.611, 4.599, 17.344], [10.402, 2.167, 16.533], [7.501, 2.975, 14.414], [2.086, 2.222, 13.722], [7.049, 7.003, 15.568], [1.254, 9.661, 14.522], [4.425, 5.394, 15.603], [3.808, 7.925, 9.758], [1.135, 7.777, 19.761], [10.728, 9.785, 16.092], [8.353, 1.365, 14.402], [10.609, 6.31, 19.113], [3.973, 4.467, 19.337], [2.743, 9.698, 15.682], [9.688, 5.596, 15.925], [2.474, 3.454, 15.234], [5.961, 3.077, 15.407], [7.532, 6.776, 12.636], [9.574, 0.697, 15.772], [8.068, 2.92, 19.589], [5.351, 6.936, 18.197]]}, "run_times": ["melt and quench of 2 cells with the learned potential PET-MAD, 64 runs (164 atoms): 1,994 to 6,087 s each on 4 vCPUs (AMD EPYC, Intel Xeon).", "r²SCAN relaxation, 128 runs (164 atoms): 133 to 857 s each on 16 vCPUs (AMD EPYC, Intel Xeon).", "HSE06 single point, 4 runs (164 atoms): 592 to 781 s each on 16 vCPUs (AMD EPYC, Intel Xeon)."]}